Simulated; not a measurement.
{"series": "Single H atoms in oxygen vacancies in amorphous In–Ga–Zn oxide (In:Ga:Zn = 1:4:1)", "what_changes": "the site, named by the metals about the O that was taken out", "about": "These values are gathered from the members' own records, and the series may have further members that aren't given here. A pair of members is compared in the methods that have both. The methods disagree on it if two put it in opposite orders, each by more than any stated margin, and it's otherwise too close to tell if one is within that margin. Signs are counted likewise. A percentage is null where the mean size is within the margin. Agreement between methods doesn't show that they're right.", "quantities": [{"quantity": "the level (+1/−1) from the conduction edge, in eV", "methods_and_checks": ["Plane-wave PAW DFT, in periodic amorphous cells of about 72 metal atoms that a learned potential quenched and r²SCAN relaxed. r²SCAN found the structures, and the hybrids are single points there. DD-PBE0 has 1/ε∞ of exact exchange, and HISS is a double range-separated hybrid. \"HSE06, relaxed\" is no single point, but has each structure converged again in HSE06. At each charge DFT relaxed starting structures about the site, and for a full shell that stayed there a learned potential proposed more. The lowest form at the site was taken, which needn't be the lowest in the cell. Where hops were searched, it then settled, step by step, into any lower minimum that it reaches with its electrons kept, either over less than 0.2 eV or, if that minimum is no hop away, by a way no higher than its lowest hop. Values are for the settled form unless they say otherwise. Only forms with the H on metal were searched, and a hydroxyl beside trapped electrons may lie lower. Further electrons count as the defect's if a metal within 4.2 Å of the H has a good share of them, so their trap may be a new bond beside it. Some starts at −1 moved metals or an O by 1 to 3 Å to make room for one, and how fast such a form arises is unknown. The learned potential followed up only the first round of those starts, and only where that gave a new or lower form. A formation energy has the Fermi level at the conduction edge, counts O from ½O₂ and H from ½H₂ at rest, and has Kumagai and Oba's correction for a charge's images. A level (q/q′) is the Fermi level at which those charges tie. Levels are counted from the same method's conduction edge in the perfect cell, with its atoms at rest, so a negative one is in the gap and a positive one in the band. A site that has no such form, as one that traps nothing, has no value. From each method's conduction edge, 29 levels lay on average 0.57 eV higher in r²SCAN than in the RPA with G₀W₀'s edge, and 0.40 higher in HSE06 (19 and 14% of G₀W₀'s gap). DD-PBE0's and HISS's differed from the RPA's by 2 and 5% of it (root mean squares), though their gaps are 17% wider. In a larger sample r²SCAN's offset from the RPA was about 60% greater in Ga₂O₃ than in In-rich films, and HSE06's 35% (from seven and eight levels), so both probably understate a fall in levels with Ga. Shallow forms may ionise in a larger cell, and are commonest in films with little Ga. We found no measured thermodynamic level or formation energy of this defect in an amorphous film, so those and their trends with composition are unchecked. In crystalline ZnO, r²SCAN makes H on an O site a shallow donor, as is observed. Five of hydrogen's harmonic wavenumbers in crystalline ZnO and In₂O₃ were 5.3% from measured ones in r²SCAN (root mean square, with the stretches' anharmonicity taken out), which just misses our bar of 5%. This defect's two were 8% low and 5% high. HSE06's gap of amorphous InGaZnO₄ is 21% under measured ones, and DD-PBE0's and HISS's are 8 to 9% over."], "members": [{"member": "cell 1, site 158 (InGa2)", "r²SCAN": 0.77, "HSE06": 0.57, "DD-PBE0": 0.14, "HISS": 0.38, "HSE06, relaxed": 0.52}, {"member": "cell 1, site 78 (InGa2)", "r²SCAN": 0.6, "HSE06": 0.33, "DD-PBE0": -0.13, "HISS": 0.04, "HSE06, relaxed": 0.29}, {"member": "cell 1, site 95 (Ga3)", "note": "Its trapped form is shallow in r²SCAN.", "r²SCAN": 0.79, "HSE06": 0.61, "DD-PBE0": 0.17, "HISS": 0.39, "HSE06, relaxed": 0.58}, {"member": "cell 2, site 112 (Ga3)", "r²SCAN": 0.5, "HSE06": 0.25, "DD-PBE0": -0.2, "HISS": -0.05, "HSE06, relaxed": 0.22}, {"member": "cell 2, site 164 (Ga3)", "note": "Its trapped form is shallow in r²SCAN.", "r²SCAN": 0.8, "HSE06": 0.53, "DD-PBE0": 0.05, "HISS": 0.12, "HSE06, relaxed": 0.49}, {"member": "cell 2, site 75 (InGa2)", "r²SCAN": 0.54, "HSE06": 0.29, "DD-PBE0": -0.17, "HISS": -0.01, "HSE06, relaxed": 0.25}, {"member": "cell 3, site 107 (Ga3)", "r²SCAN": 0.32, "HSE06": 0.1, "DD-PBE0": -0.36, "HISS": -0.25, "HSE06, relaxed": 0.07}, {"member": "cell 3, site 129 (InGa3)", "r²SCAN": 0.43, "HSE06": 0.36, "DD-PBE0": -0.03, "HISS": 0.3, "HSE06, relaxed": 0.33}, {"member": "cell 3, site 134 (InGaZn)", "note": "Its trapped form is shallow in r²SCAN.", "r²SCAN": 0.56, "HSE06": 0.35, "DD-PBE0": -0.1, "HISS": 0.08, "HSE06, relaxed": 0.32}, {"member": "cell 4, site 108 (Ga2Zn)", "note": "Its defect led to a lower form of the cell.", "r²SCAN": 0.63, "HSE06": 0.34, "DD-PBE0": -0.15, "HISS": -0.14, "HSE06, relaxed": 0.3}, {"member": "cell 4, site 112 (Ga2Zn)", "r²SCAN": 0.84, "HSE06": 0.63, "DD-PBE0": 0.19, "HISS": 0.33, "HSE06, relaxed": 0.6}, {"member": "cell 4, site 149 (InGa2Zn)", "r²SCAN": 0.92, "HSE06": 0.7, "DD-PBE0": 0.23, "HISS": 0.34, "HSE06, relaxed": 0.67}, {"member": "cell 5, site 133 (Ga3Zn)", "r²SCAN": 0.78, "HSE06": 0.52, "DD-PBE0": 0.05, "HISS": 0.19, "HSE06, relaxed": 0.49}, {"member": "cell 5, site 136 (InGa2)", "r²SCAN": 0.59, "HSE06": 0.4, "DD-PBE0": -0.05, "HISS": 0.13, "HSE06, relaxed": 0.37}, {"member": "cell 5, site 85 (InGa2)", "r²SCAN": 0.89, "HSE06": 0.69, "DD-PBE0": 0.23, "HISS": 0.42, "HSE06, relaxed": 0.66}, {"member": "cell 6, site 131 (Ga3)", "note": "Its defect led to a lower form of the cell. Its trapped form is shallow in r²SCAN.", "r²SCAN": 0.61, "HSE06": 0.44, "DD-PBE0": 0.01, "HISS": 0.23, "HSE06, relaxed": 0.4}, {"member": "cell 6, site 136 (InGaZn)", "r²SCAN": 0.47, "HSE06": 0.2, "DD-PBE0": -0.28, "HISS": -0.16, "HSE06, relaxed": 0.19}, {"member": "cell 6, site 145 (Ga3)", "r²SCAN": 0.85, "HSE06": 0.62, "DD-PBE0": 0.15, "HISS": 0.27, "HSE06, relaxed": 0.59}, {"member": "cell 7, site 161 (InGaZn2)", "r²SCAN": 0.44, "HSE06": 0.17, "DD-PBE0": -0.33, "HISS": -0.3, "HSE06, relaxed": 0.15}, {"member": "cell 7, site 170 (Ga2Zn)", "r²SCAN": 0.34, "HSE06": 0.11, "DD-PBE0": -0.34, "HISS": -0.18, "HSE06, relaxed": 0.08}, {"member": "cell 7, site 89 (Ga2)", "note": "Its trapped form is shallow in r²SCAN.", "r²SCAN": 0.54, "HSE06": 0.35, "DD-PBE0": -0.1, "HISS": 0.04, "HSE06, relaxed": 0.33}, {"member": "cell 8, site 169 (InGa2Zn)", "r²SCAN": 0.77, "HSE06": 0.47, "DD-PBE0": -0.01, "HISS": 0.08, "HSE06, relaxed": 0.43}, {"member": "cell 8, site 73 (InGa2)", "r²SCAN": 0.89, "HSE06": 0.73, "DD-PBE0": 0.31, "HISS": 0.55, "HSE06, relaxed": 0.68}, {"member": "cell 8, site 91 (InGaZn)", "r²SCAN": 0.47, "HSE06": 0.19, "DD-PBE0": -0.29, "HISS": -0.2, "HSE06, relaxed": 0.16}], "agreement": {"margin": 0.05, "all methods": {"on_each_member's_sign": {"agree": 7, "disagree": 11, "too_close_to_tell": 6}, "on_each_pair's_order": {"agree": 185, "disagree": 20, "too_close_to_tell": 71}}, "HSE06 against r²SCAN": {"on_each_member's_sign": {"agree": 24, "disagree": 0}, "on_each_pair's_order": {"agree": 215, "disagree": 2, "too_close_to_tell": 59}, "mean_difference": -0.225, "mean_absolute_difference_as_percent_of_the_mean_size": 35.1, "mean_absolute_difference_in_changes_between_members_as_percent_of_their_mean_size": 26.6}, "DD-PBE0 against r²SCAN": {"on_each_member's_sign": {"agree": 7, "disagree": 11, "too_close_to_tell": 6}, "on_each_pair's_order": {"agree": 204, "disagree": 6, "too_close_to_tell": 66}, "mean_difference": -0.681, "mean_absolute_difference_as_percent_of_the_mean_size": 106.6, "mean_absolute_difference_in_changes_between_members_as_percent_of_their_mean_size": 38.5}, "HISS against r²SCAN": {"on_each_member's_sign": {"agree": 14, "disagree": 6, "too_close_to_tell": 4}, "on_each_pair's_order": {"agree": 185, "disagree": 20, "too_close_to_tell": 71}, "mean_difference": -0.531, "mean_absolute_difference_as_percent_of_the_mean_size": 83.1, "mean_absolute_difference_in_changes_between_members_as_percent_of_their_mean_size": 73.5}, "HSE06, relaxed against r²SCAN": {"on_each_member's_sign": {"agree": 24, "disagree": 0}, "on_each_pair's_order": {"agree": 216, "disagree": 2, "too_close_to_tell": 58}, "mean_difference": -0.257, "mean_absolute_difference_as_percent_of_the_mean_size": 40.2, "mean_absolute_difference_in_changes_between_members_as_percent_of_their_mean_size": 26.5}}}, {"quantity": "the level (+1/−1) from the conduction edge once each charge has made the most downhill of its lowest few hops, if any, in eV", "methods_and_checks": ["Plane-wave PAW DFT, in periodic amorphous cells of about 72 metal atoms that a learned potential quenched and r²SCAN relaxed. r²SCAN found the structures, and the hybrids are single points there. DD-PBE0 has 1/ε∞ of exact exchange, and HISS is a double range-separated hybrid. \"HSE06, relaxed\" is no single point, but has each structure converged again in HSE06. At each charge DFT relaxed starting structures about the site, and for a full shell that stayed there a learned potential proposed more. The lowest form at the site was taken, which needn't be the lowest in the cell. Where hops were searched, it then settled, step by step, into any lower minimum that it reaches with its electrons kept, either over less than 0.2 eV or, if that minimum is no hop away, by a way no higher than its lowest hop. Values are for the settled form unless they say otherwise. Only forms with the H on metal were searched, and a hydroxyl beside trapped electrons may lie lower. Further electrons count as the defect's if a metal within 4.2 Å of the H has a good share of them, so their trap may be a new bond beside it. Some starts at −1 moved metals or an O by 1 to 3 Å to make room for one, and how fast such a form arises is unknown. The learned potential followed up only the first round of those starts, and only where that gave a new or lower form. A formation energy has the Fermi level at the conduction edge, counts O from ½O₂ and H from ½H₂ at rest, and has Kumagai and Oba's correction for a charge's images. A level (q/q′) is the Fermi level at which those charges tie. Levels are counted from the same method's conduction edge in the perfect cell, with its atoms at rest, so a negative one is in the gap and a positive one in the band. A site that has no such form, as one that traps nothing, has no value. From each method's conduction edge, 29 levels lay on average 0.57 eV higher in r²SCAN than in the RPA with G₀W₀'s edge, and 0.40 higher in HSE06 (19 and 14% of G₀W₀'s gap). DD-PBE0's and HISS's differed from the RPA's by 2 and 5% of it (root mean squares), though their gaps are 17% wider. In a larger sample r²SCAN's offset from the RPA was about 60% greater in Ga₂O₃ than in In-rich films, and HSE06's 35% (from seven and eight levels), so both probably understate a fall in levels with Ga. Shallow forms may ionise in a larger cell, and are commonest in films with little Ga. We found no measured thermodynamic level or formation energy of this defect in an amorphous film, so those and their trends with composition are unchecked. In crystalline ZnO, r²SCAN makes H on an O site a shallow donor, as is observed. Five of hydrogen's harmonic wavenumbers in crystalline ZnO and In₂O₃ were 5.3% from measured ones in r²SCAN (root mean square, with the stretches' anharmonicity taken out), which just misses our bar of 5%. This defect's two were 8% low and 5% high. HSE06's gap of amorphous InGaZnO₄ is 21% under measured ones, and DD-PBE0's and HISS's are 8 to 9% over."], "members": [{"member": "cell 1, site 158 (InGa2)", "r²SCAN": 0.77, "HSE06": 0.57, "DD-PBE0": 0.14, "HISS": 0.38, "HSE06, relaxed": 0.52}, {"member": "cell 1, site 78 (InGa2)", "r²SCAN": 0.88, "HSE06": 0.64, "DD-PBE0": 0.15, "HISS": 0.27, "HSE06, relaxed": 0.6}, {"member": "cell 1, site 95 (Ga3)", "note": "Its trapped form is shallow in r²SCAN.", "r²SCAN": 0.79, "HSE06": 0.61, "DD-PBE0": 0.17, "HISS": 0.39, "HSE06, relaxed": 0.58}, {"member": "cell 2, site 112 (Ga3)", "r²SCAN": 0.5, "HSE06": 0.25, "DD-PBE0": -0.2, "HISS": -0.05, "HSE06, relaxed": 0.22}, {"member": "cell 2, site 164 (Ga3)", "note": "Its trapped form is shallow in r²SCAN.", "r²SCAN": 0.9, "HSE06": 0.72, "DD-PBE0": 0.28, "HISS": 0.48, "HSE06, relaxed": 0.69}, {"member": "cell 2, site 75 (InGa2)", "r²SCAN": 0.54, "HSE06": 0.29, "DD-PBE0": -0.17, "HISS": -0.01, "HSE06, relaxed": 0.25}, {"member": "cell 3, site 107 (Ga3)", "r²SCAN": 0.32, "HSE06": 0.1, "DD-PBE0": -0.36, "HISS": -0.25, "HSE06, relaxed": 0.07}, {"member": "cell 3, site 129 (InGa3)", "r²SCAN": 0.43, "HSE06": 0.36, "DD-PBE0": -0.03, "HISS": 0.3, "HSE06, relaxed": 0.33}, {"member": "cell 3, site 134 (InGaZn)", "note": "Its trapped form is shallow in r²SCAN.", "r²SCAN": 0.56, "HSE06": 0.35, "DD-PBE0": -0.1, "HISS": 0.08, "HSE06, relaxed": 0.32}, {"member": "cell 4, site 108 (Ga2Zn)", "note": "Its defect led to a lower form of the cell.", "r²SCAN": 0.63, "HSE06": 0.34, "DD-PBE0": -0.15, "HISS": -0.14, "HSE06, relaxed": 0.3}, {"member": "cell 4, site 112 (Ga2Zn)", "r²SCAN": 0.91, "HSE06": 0.73, "DD-PBE0": 0.27, "HISS": 0.4, "HSE06, relaxed": 0.71}, {"member": "cell 4, site 149 (InGa2Zn)", "r²SCAN": 0.92, "HSE06": 0.7, "DD-PBE0": 0.23, "HISS": 0.34, "HSE06, relaxed": 0.67}, {"member": "cell 5, site 133 (Ga3Zn)", "r²SCAN": 0.78, "HSE06": 0.52, "DD-PBE0": 0.05, "HISS": 0.19, "HSE06, relaxed": 0.49}, {"member": "cell 5, site 136 (InGa2)", "r²SCAN": 0.65, "HSE06": 0.47, "DD-PBE0": -0.01, "HISS": 0.09, "HSE06, relaxed": 0.44}, {"member": "cell 5, site 85 (InGa2)", "r²SCAN": 0.89, "HSE06": 0.69, "DD-PBE0": 0.23, "HISS": 0.42, "HSE06, relaxed": 0.66}, {"member": "cell 6, site 131 (Ga3)", "note": "Its defect led to a lower form of the cell. Its trapped form is shallow in r²SCAN.", "r²SCAN": 0.67, "HSE06": 0.53, "DD-PBE0": 0.11, "HISS": 0.41, "HSE06, relaxed": 0.48}, {"member": "cell 6, site 136 (InGaZn)", "r²SCAN": 0.62, "HSE06": 0.39, "DD-PBE0": -0.1, "HISS": -0.02, "HSE06, relaxed": 0.36}, {"member": "cell 6, site 145 (Ga3)", "r²SCAN": 1.03, "HSE06": 0.88, "DD-PBE0": 0.42, "HISS": 0.56, "HSE06, relaxed": 0.85}, {"member": "cell 7, site 161 (InGaZn2)", "r²SCAN": 0.44, "HSE06": 0.17, "DD-PBE0": -0.33, "HISS": -0.3, "HSE06, relaxed": 0.15}, {"member": "cell 7, site 170 (Ga2Zn)", "r²SCAN": 0.62, "HSE06": 0.42, "DD-PBE0": -0.04, "HISS": 0.09}, {"member": "cell 7, site 89 (Ga2)", "note": "Its trapped form is shallow in r²SCAN.", "r²SCAN": 0.54, "HSE06": 0.35, "DD-PBE0": -0.1, "HISS": 0.04, "HSE06, relaxed": 0.33}, {"member": "cell 8, site 169 (InGa2Zn)", "r²SCAN": 0.77, "HSE06": 0.47, "DD-PBE0": -0.01, "HISS": 0.08, "HSE06, relaxed": 0.43}, {"member": "cell 8, site 73 (InGa2)", "r²SCAN": 0.89, "HSE06": 0.73, "DD-PBE0": 0.31, "HISS": 0.55, "HSE06, relaxed": 0.68}, {"member": "cell 8, site 91 (InGaZn)", "r²SCAN": 0.56, "HSE06": 0.34, "DD-PBE0": -0.14, "HISS": -0.05, "HSE06, relaxed": 0.3}], "agreement": {"margin": 0.05, "all methods": {"on_each_member's_sign": {"agree": 10, "disagree": 9, "too_close_to_tell": 5}, "on_each_pair's_order": {"agree": 185, "disagree": 24, "too_close_to_tell": 67}}, "HSE06 against r²SCAN": {"on_each_member's_sign": {"agree": 24, "disagree": 0}, "on_each_pair's_order": {"agree": 215, "disagree": 3, "too_close_to_tell": 58}, "mean_difference": -0.208, "mean_absolute_difference_as_percent_of_the_mean_size": 30.0, "mean_absolute_difference_in_changes_between_members_as_percent_of_their_mean_size": 26.4}, "DD-PBE0 against r²SCAN": {"on_each_member's_sign": {"agree": 10, "disagree": 9, "too_close_to_tell": 5}, "on_each_pair's_order": {"agree": 209, "disagree": 9, "too_close_to_tell": 58}, "mean_difference": -0.666, "mean_absolute_difference_as_percent_of_the_mean_size": 96.3, "mean_absolute_difference_in_changes_between_members_as_percent_of_their_mean_size": 37.7}, "HISS against r²SCAN": {"on_each_member's_sign": {"agree": 16, "disagree": 3, "too_close_to_tell": 5}, "on_each_pair's_order": {"agree": 186, "disagree": 24, "too_close_to_tell": 66}, "mean_difference": -0.515, "mean_absolute_difference_as_percent_of_the_mean_size": 74.4, "mean_absolute_difference_in_changes_between_members_as_percent_of_their_mean_size": 74.4}, "HSE06, relaxed against r²SCAN": {"on_each_member's_sign": {"agree": 23, "disagree": 0}, "on_each_pair's_order": {"agree": 198, "disagree": 2, "too_close_to_tell": 53}, "mean_difference": -0.242, "mean_absolute_difference_as_percent_of_the_mean_size": 34.8, "mean_absolute_difference_in_changes_between_members_as_percent_of_their_mean_size": 26.7}}}, {"quantity": "the formation energy at charge +1, in eV", "methods_and_checks": ["Plane-wave PAW DFT, in periodic amorphous cells of about 72 metal atoms that a learned potential quenched and r²SCAN relaxed. r²SCAN found the structures, and the hybrids are single points there. DD-PBE0 has 1/ε∞ of exact exchange, and HISS is a double range-separated hybrid. \"HSE06, relaxed\" is no single point, but has each structure converged again in HSE06. At each charge DFT relaxed starting structures about the site, and for a full shell that stayed there a learned potential proposed more. The lowest form at the site was taken, which needn't be the lowest in the cell. Where hops were searched, it then settled, step by step, into any lower minimum that it reaches with its electrons kept, either over less than 0.2 eV or, if that minimum is no hop away, by a way no higher than its lowest hop. Values are for the settled form unless they say otherwise. Only forms with the H on metal were searched, and a hydroxyl beside trapped electrons may lie lower. Further electrons count as the defect's if a metal within 4.2 Å of the H has a good share of them, so their trap may be a new bond beside it. Some starts at −1 moved metals or an O by 1 to 3 Å to make room for one, and how fast such a form arises is unknown. The learned potential followed up only the first round of those starts, and only where that gave a new or lower form. A formation energy has the Fermi level at the conduction edge, counts O from ½O₂ and H from ½H₂ at rest, and has Kumagai and Oba's correction for a charge's images. A level (q/q′) is the Fermi level at which those charges tie. Levels are counted from the same method's conduction edge in the perfect cell, with its atoms at rest, so a negative one is in the gap and a positive one in the band. A site that has no such form, as one that traps nothing, has no value. From each method's conduction edge, 29 levels lay on average 0.57 eV higher in r²SCAN than in the RPA with G₀W₀'s edge, and 0.40 higher in HSE06 (19 and 14% of G₀W₀'s gap). DD-PBE0's and HISS's differed from the RPA's by 2 and 5% of it (root mean squares), though their gaps are 17% wider. In a larger sample r²SCAN's offset from the RPA was about 60% greater in Ga₂O₃ than in In-rich films, and HSE06's 35% (from seven and eight levels), so both probably understate a fall in levels with Ga. Shallow forms may ionise in a larger cell, and are commonest in films with little Ga. We found no measured thermodynamic level or formation energy of this defect in an amorphous film, so those and their trends with composition are unchecked. In crystalline ZnO, r²SCAN makes H on an O site a shallow donor, as is observed. Five of hydrogen's harmonic wavenumbers in crystalline ZnO and In₂O₃ were 5.3% from measured ones in r²SCAN (root mean square, with the stretches' anharmonicity taken out), which just misses our bar of 5%. This defect's two were 8% low and 5% high. HSE06's gap of amorphous InGaZnO₄ is 21% under measured ones, and DD-PBE0's and HISS's are 8 to 9% over."], "members": [{"member": "cell 1, site 158 (InGa2)", "r²SCAN": 3.72, "HSE06": 3.87, "DD-PBE0": 4.41, "HISS": 4.58, "HSE06, relaxed": 3.91}, {"member": "cell 1, site 78 (InGa2)", "r²SCAN": 3.41, "HSE06": 3.59, "DD-PBE0": 4.14, "HISS": 4.22, "HSE06, relaxed": 3.64}, {"member": "cell 1, site 95 (Ga3)", "r²SCAN": 3.56, "HSE06": 3.62, "DD-PBE0": 4.15, "HISS": 4.21, "HSE06, relaxed": 3.66}, {"member": "cell 2, site 112 (Ga3)", "r²SCAN": 3.76, "HSE06": 3.84, "DD-PBE0": 4.36, "HISS": 4.5, "HSE06, relaxed": 3.87}, {"member": "cell 2, site 164 (Ga3)", "r²SCAN": 3.49, "HSE06": 3.67, "DD-PBE0": 4.22, "HISS": 4.44, "HSE06, relaxed": 3.7}, {"member": "cell 2, site 75 (InGa2)", "r²SCAN": 3.78, "HSE06": 3.95, "DD-PBE0": 4.49, "HISS": 4.67, "HSE06, relaxed": 3.98}, {"member": "cell 3, site 107 (Ga3)", "r²SCAN": 4.14, "HSE06": 4.27, "DD-PBE0": 4.8, "HISS": 4.96, "HSE06, relaxed": 4.29}, {"member": "cell 3, site 129 (InGa3)", "r²SCAN": 3.55, "HSE06": 3.6, "DD-PBE0": 4.11, "HISS": 4.14, "HSE06, relaxed": 3.63}, {"member": "cell 3, site 134 (InGaZn)", "r²SCAN": 3.15, "HSE06": 3.17, "DD-PBE0": 3.67, "HISS": 3.77, "HSE06, relaxed": 3.18}, {"member": "cell 4, site 108 (Ga2Zn)", "note": "Its defect led to a lower form of the cell.", "r²SCAN": 3.46, "HSE06": 3.54, "DD-PBE0": 4.06, "HISS": 4.19, "HSE06, relaxed": 3.57}, {"member": "cell 4, site 112 (Ga2Zn)", "r²SCAN": 3.57, "HSE06": 3.61, "DD-PBE0": 4.09, "HISS": 4.18, "HSE06, relaxed": 3.63}, {"member": "cell 4, site 149 (InGa2Zn)", "r²SCAN": 3.57, "HSE06": 3.64, "DD-PBE0": 4.16, "HISS": 4.24, "HSE06, relaxed": 3.67}, {"member": "cell 5, site 133 (Ga3Zn)", "r²SCAN": 3.39, "HSE06": 3.48, "DD-PBE0": 4.01, "HISS": 4.13, "HSE06, relaxed": 3.5}, {"member": "cell 5, site 136 (InGa2)", "r²SCAN": 4.07, "HSE06": 4.19, "DD-PBE0": 4.72, "HISS": 4.86, "HSE06, relaxed": 4.21}, {"member": "cell 5, site 85 (InGa2)", "r²SCAN": 2.83, "HSE06": 2.81, "DD-PBE0": 3.25, "HISS": 3.21, "HSE06, relaxed": 2.83}, {"member": "cell 6, site 131 (Ga3)", "note": "Its defect led to a lower form of the cell.", "r²SCAN": 3.08, "HSE06": 3.11, "DD-PBE0": 3.58, "HISS": 3.6, "HSE06, relaxed": 3.14}, {"member": "cell 6, site 136 (InGaZn)", "r²SCAN": 3.34, "HSE06": 3.49, "DD-PBE0": 4.02, "HISS": 4.14, "HSE06, relaxed": 3.47}, {"member": "cell 6, site 145 (Ga3)", "r²SCAN": 3.34, "HSE06": 3.46, "DD-PBE0": 3.99, "HISS": 4.08, "HSE06, relaxed": 3.49}, {"member": "cell 7, site 161 (InGaZn2)", "r²SCAN": 3.4, "HSE06": 3.49, "DD-PBE0": 4.05, "HISS": 4.17, "HSE06, relaxed": 3.5}, {"member": "cell 7, site 170 (Ga2Zn)", "r²SCAN": 4.11, "HSE06": 4.21, "DD-PBE0": 4.73, "HISS": 4.84, "HSE06, relaxed": 4.23}, {"member": "cell 7, site 89 (Ga2)", "r²SCAN": 3.38, "HSE06": 3.41, "DD-PBE0": 3.91, "HISS": 3.96, "HSE06, relaxed": 3.43}, {"member": "cell 8, site 169 (InGa2Zn)", "r²SCAN": 3.46, "HSE06": 3.61, "DD-PBE0": 4.15, "HISS": 4.31, "HSE06, relaxed": 3.65}, {"member": "cell 8, site 73 (InGa2)", "r²SCAN": 3.09, "HSE06": 3.09, "DD-PBE0": 3.56, "HISS": 3.56, "HSE06, relaxed": 3.14}, {"member": "cell 8, site 91 (InGaZn)", "r²SCAN": 3.68, "HSE06": 3.82, "DD-PBE0": 4.37, "HISS": 4.62, "HSE06, relaxed": 3.86}], "agreement": {"margin": 0.05, "all methods": {"on_each_member's_sign": {"agree": 24, "disagree": 0}, "on_each_pair's_order": {"agree": 216, "disagree": 10, "too_close_to_tell": 50}}, "HSE06 against r²SCAN": {"on_each_member's_sign": {"agree": 24, "disagree": 0}, "on_each_pair's_order": {"agree": 231, "disagree": 2, "too_close_to_tell": 43}, "mean_difference": 0.0921, "mean_absolute_difference_as_percent_of_the_mean_size": 2.7, "mean_absolute_difference_in_changes_between_members_as_percent_of_their_mean_size": 18.8}, "DD-PBE0 against r²SCAN": {"on_each_member's_sign": {"agree": 24, "disagree": 0}, "on_each_pair's_order": {"agree": 228, "disagree": 5, "too_close_to_tell": 43}, "mean_difference": 0.611, "mean_absolute_difference_as_percent_of_the_mean_size": 17.4, "mean_absolute_difference_in_changes_between_members_as_percent_of_their_mean_size": 27.0}, "HISS against r²SCAN": {"on_each_member's_sign": {"agree": 24, "disagree": 0}, "on_each_pair's_order": {"agree": 220, "disagree": 10, "too_close_to_tell": 46}, "mean_difference": 0.719, "mean_absolute_difference_as_percent_of_the_mean_size": 20.5, "mean_absolute_difference_in_changes_between_members_as_percent_of_their_mean_size": 46.1}, "HSE06, relaxed against r²SCAN": {"on_each_member's_sign": {"agree": 24, "disagree": 0}, "on_each_pair's_order": {"agree": 231, "disagree": 2, "too_close_to_tell": 43}, "mean_difference": 0.119, "mean_absolute_difference_as_percent_of_the_mean_size": 3.4, "mean_absolute_difference_in_changes_between_members_as_percent_of_their_mean_size": 19.6}}}, {"quantity": "the formation energy at charge −1, in eV", "methods_and_checks": ["Plane-wave PAW DFT, in periodic amorphous cells of about 72 metal atoms that a learned potential quenched and r²SCAN relaxed. r²SCAN found the structures, and the hybrids are single points there. DD-PBE0 has 1/ε∞ of exact exchange, and HISS is a double range-separated hybrid. \"HSE06, relaxed\" is no single point, but has each structure converged again in HSE06. At each charge DFT relaxed starting structures about the site, and for a full shell that stayed there a learned potential proposed more. The lowest form at the site was taken, which needn't be the lowest in the cell. Where hops were searched, it then settled, step by step, into any lower minimum that it reaches with its electrons kept, either over less than 0.2 eV or, if that minimum is no hop away, by a way no higher than its lowest hop. Values are for the settled form unless they say otherwise. Only forms with the H on metal were searched, and a hydroxyl beside trapped electrons may lie lower. Further electrons count as the defect's if a metal within 4.2 Å of the H has a good share of them, so their trap may be a new bond beside it. Some starts at −1 moved metals or an O by 1 to 3 Å to make room for one, and how fast such a form arises is unknown. The learned potential followed up only the first round of those starts, and only where that gave a new or lower form. A formation energy has the Fermi level at the conduction edge, counts O from ½O₂ and H from ½H₂ at rest, and has Kumagai and Oba's correction for a charge's images. A level (q/q′) is the Fermi level at which those charges tie. Levels are counted from the same method's conduction edge in the perfect cell, with its atoms at rest, so a negative one is in the gap and a positive one in the band. A site that has no such form, as one that traps nothing, has no value. From each method's conduction edge, 29 levels lay on average 0.57 eV higher in r²SCAN than in the RPA with G₀W₀'s edge, and 0.40 higher in HSE06 (19 and 14% of G₀W₀'s gap). DD-PBE0's and HISS's differed from the RPA's by 2 and 5% of it (root mean squares), though their gaps are 17% wider. In a larger sample r²SCAN's offset from the RPA was about 60% greater in Ga₂O₃ than in In-rich films, and HSE06's 35% (from seven and eight levels), so both probably understate a fall in levels with Ga. Shallow forms may ionise in a larger cell, and are commonest in films with little Ga. We found no measured thermodynamic level or formation energy of this defect in an amorphous film, so those and their trends with composition are unchecked. In crystalline ZnO, r²SCAN makes H on an O site a shallow donor, as is observed. Five of hydrogen's harmonic wavenumbers in crystalline ZnO and In₂O₃ were 5.3% from measured ones in r²SCAN (root mean square, with the stretches' anharmonicity taken out), which just misses our bar of 5%. This defect's two were 8% low and 5% high. HSE06's gap of amorphous InGaZnO₄ is 21% under measured ones, and DD-PBE0's and HISS's are 8 to 9% over."], "members": [{"member": "cell 1, site 158 (InGa2)", "r²SCAN": 5.26, "HSE06": 5.01, "DD-PBE0": 4.69, "HISS": 5.34, "HSE06, relaxed": 4.95}, {"member": "cell 1, site 78 (InGa2)", "r²SCAN": 4.61, "HSE06": 4.26, "DD-PBE0": 3.87, "HISS": 4.29, "HSE06, relaxed": 4.22}, {"member": "cell 1, site 95 (Ga3)", "note": "Its trapped form is shallow in r²SCAN.", "r²SCAN": 5.13, "HSE06": 4.85, "DD-PBE0": 4.5, "HISS": 5.0, "HSE06, relaxed": 4.81}, {"member": "cell 2, site 112 (Ga3)", "r²SCAN": 4.77, "HSE06": 4.34, "DD-PBE0": 3.96, "HISS": 4.39, "HSE06, relaxed": 4.3}, {"member": "cell 2, site 164 (Ga3)", "note": "Its trapped form is shallow in r²SCAN.", "r²SCAN": 5.09, "HSE06": 4.72, "DD-PBE0": 4.31, "HISS": 4.69, "HSE06, relaxed": 4.67}, {"member": "cell 2, site 75 (InGa2)", "r²SCAN": 4.85, "HSE06": 4.52, "DD-PBE0": 4.16, "HISS": 4.66, "HSE06, relaxed": 4.49}, {"member": "cell 3, site 107 (Ga3)", "r²SCAN": 4.78, "HSE06": 4.47, "DD-PBE0": 4.07, "HISS": 4.46, "HSE06, relaxed": 4.44}, {"member": "cell 3, site 129 (InGa3)", "r²SCAN": 4.41, "HSE06": 4.33, "DD-PBE0": 4.04, "HISS": 4.73, "HSE06, relaxed": 4.28}, {"member": "cell 3, site 134 (InGaZn)", "note": "Its trapped form is shallow in r²SCAN.", "r²SCAN": 4.27, "HSE06": 3.87, "DD-PBE0": 3.46, "HISS": 3.93, "HSE06, relaxed": 3.82}, {"member": "cell 4, site 108 (Ga2Zn)", "note": "Its defect led to a lower form of the cell.", "r²SCAN": 4.72, "HSE06": 4.22, "DD-PBE0": 3.75, "HISS": 3.91, "HSE06, relaxed": 4.18}, {"member": "cell 4, site 112 (Ga2Zn)", "r²SCAN": 5.24, "HSE06": 4.87, "DD-PBE0": 4.47, "HISS": 4.84, "HSE06, relaxed": 4.83}, {"member": "cell 4, site 149 (InGa2Zn)", "r²SCAN": 5.42, "HSE06": 5.04, "DD-PBE0": 4.62, "HISS": 4.91, "HSE06, relaxed": 5.01}, {"member": "cell 5, site 133 (Ga3Zn)", "r²SCAN": 4.96, "HSE06": 4.52, "DD-PBE0": 4.12, "HISS": 4.5, "HSE06, relaxed": 4.49}, {"member": "cell 5, site 136 (InGa2)", "r²SCAN": 5.26, "HSE06": 4.99, "DD-PBE0": 4.62, "HISS": 5.13, "HSE06, relaxed": 4.96}, {"member": "cell 5, site 85 (InGa2)", "r²SCAN": 4.6, "HSE06": 4.18, "DD-PBE0": 3.71, "HISS": 4.04, "HSE06, relaxed": 4.16}, {"member": "cell 6, site 131 (Ga3)", "note": "Its defect led to a lower form of the cell. Its trapped form is shallow in r²SCAN.", "r²SCAN": 4.3, "HSE06": 3.99, "DD-PBE0": 3.61, "HISS": 4.07, "HSE06, relaxed": 3.95}, {"member": "cell 6, site 136 (InGaZn)", "r²SCAN": 4.29, "HSE06": 3.89, "DD-PBE0": 3.46, "HISS": 3.81, "HSE06, relaxed": 3.86}, {"member": "cell 6, site 145 (Ga3)", "r²SCAN": 5.04, "HSE06": 4.7, "DD-PBE0": 4.29, "HISS": 4.61, "HSE06, relaxed": 4.66}, {"member": "cell 7, site 161 (InGaZn2)", "r²SCAN": 4.28, "HSE06": 3.82, "DD-PBE0": 3.38, "HISS": 3.58, "HSE06, relaxed": 3.79}, {"member": "cell 7, site 170 (Ga2Zn)", "r²SCAN": 4.79, "HSE06": 4.43, "DD-PBE0": 4.05, "HISS": 4.48, "HSE06, relaxed": 4.39}, {"member": "cell 7, site 89 (Ga2)", "note": "Its trapped form is shallow in r²SCAN.", "r²SCAN": 4.45, "HSE06": 4.12, "DD-PBE0": 3.71, "HISS": 4.04, "HSE06, relaxed": 4.09}, {"member": "cell 8, site 169 (InGa2Zn)", "r²SCAN": 5.01, "HSE06": 4.55, "DD-PBE0": 4.12, "HISS": 4.47, "HSE06, relaxed": 4.52}, {"member": "cell 8, site 73 (InGa2)", "r²SCAN": 4.87, "HSE06": 4.55, "DD-PBE0": 4.18, "HISS": 4.67, "HSE06, relaxed": 4.5}, {"member": "cell 8, site 91 (InGaZn)", "r²SCAN": 4.63, "HSE06": 4.21, "DD-PBE0": 3.8, "HISS": 4.23, "HSE06, relaxed": 4.18}], "agreement": {"margin": 0.05, "all methods": {"on_each_member's_sign": {"agree": 24, "disagree": 0}, "on_each_pair's_order": {"agree": 215, "disagree": 26, "too_close_to_tell": 35}}, "HSE06 against r²SCAN": {"on_each_member's_sign": {"agree": 24, "disagree": 0}, "on_each_pair's_order": {"agree": 237, "disagree": 4, "too_close_to_tell": 35}, "mean_difference": -0.358, "mean_absolute_difference_as_percent_of_the_mean_size": 7.5, "mean_absolute_difference_in_changes_between_members_as_percent_of_their_mean_size": 23.3}, "DD-PBE0 against r²SCAN": {"on_each_member's_sign": {"agree": 24, "disagree": 0}, "on_each_pair's_order": {"agree": 233, "disagree": 9, "too_close_to_tell": 34}, "mean_difference": -0.753, "mean_absolute_difference_as_percent_of_the_mean_size": 15.7, "mean_absolute_difference_in_changes_between_members_as_percent_of_their_mean_size": 33.3}, "HISS against r²SCAN": {"on_each_member's_sign": {"agree": 24, "disagree": 0}, "on_each_pair's_order": {"agree": 216, "disagree": 26, "too_close_to_tell": 34}, "mean_difference": -0.344, "mean_absolute_difference_as_percent_of_the_mean_size": 7.9, "mean_absolute_difference_in_changes_between_members_as_percent_of_their_mean_size": 63.0}, "HSE06, relaxed against r²SCAN": {"on_each_member's_sign": {"agree": 24, "disagree": 0}, "on_each_pair's_order": {"agree": 238, "disagree": 4, "too_close_to_tell": 34}, "mean_difference": -0.395, "mean_absolute_difference_as_percent_of_the_mean_size": 8.2, "mean_absolute_difference_in_changes_between_members_as_percent_of_their_mean_size": 22.3}}}, {"quantity": "the energy of filling the same site's vacancy from H₂, from charge 0 to +1, for each H and with electrons at the conduction edge, in eV", "methods_and_checks": ["Plane-wave PAW DFT, in periodic amorphous cells of about 72 metal atoms that a learned potential quenched and r²SCAN relaxed. r²SCAN found the structures, and the hybrids are single points there. DD-PBE0 has 1/ε∞ of exact exchange, and HISS is a double range-separated hybrid. \"HSE06, relaxed\" is no single point, but has each structure converged again in HSE06. At each charge DFT relaxed starting structures about the site, and for a full shell that stayed there a learned potential proposed more. The lowest form at the site was taken, which needn't be the lowest in the cell. Where hops were searched, it then settled, step by step, into any lower minimum that it reaches with its electrons kept, either over less than 0.2 eV or, if that minimum is no hop away, by a way no higher than its lowest hop. Values are for the settled form unless they say otherwise. Only forms with the H on metal were searched, and a hydroxyl beside trapped electrons may lie lower. Further electrons count as the defect's if a metal within 4.2 Å of the H has a good share of them, so their trap may be a new bond beside it. Some starts at −1 moved metals or an O by 1 to 3 Å to make room for one, and how fast such a form arises is unknown. The learned potential followed up only the first round of those starts, and only where that gave a new or lower form. A formation energy has the Fermi level at the conduction edge, counts O from ½O₂ and H from ½H₂ at rest, and has Kumagai and Oba's correction for a charge's images. A level (q/q′) is the Fermi level at which those charges tie. Levels are counted from the same method's conduction edge in the perfect cell, with its atoms at rest, so a negative one is in the gap and a positive one in the band. A site that has no such form, as one that traps nothing, has no value. From each method's conduction edge, 29 levels lay on average 0.57 eV higher in r²SCAN than in the RPA with G₀W₀'s edge, and 0.40 higher in HSE06 (19 and 14% of G₀W₀'s gap). DD-PBE0's and HISS's differed from the RPA's by 2 and 5% of it (root mean squares), though their gaps are 17% wider. In a larger sample r²SCAN's offset from the RPA was about 60% greater in Ga₂O₃ than in In-rich films, and HSE06's 35% (from seven and eight levels), so both probably understate a fall in levels with Ga. Shallow forms may ionise in a larger cell, and are commonest in films with little Ga. We found no measured thermodynamic level or formation energy of this defect in an amorphous film, so those and their trends with composition are unchecked. In crystalline ZnO, r²SCAN makes H on an O site a shallow donor, as is observed. Five of hydrogen's harmonic wavenumbers in crystalline ZnO and In₂O₃ were 5.3% from measured ones in r²SCAN (root mean square, with the stretches' anharmonicity taken out), which just misses our bar of 5%. This defect's two were 8% low and 5% high. HSE06's gap of amorphous InGaZnO₄ is 21% under measured ones, and DD-PBE0's and HISS's are 8 to 9% over."], "members": [{"member": "cell 1, site 158 (InGa2)", "r²SCAN": -0.43, "HSE06": -0.14, "DD-PBE0": 0.29, "HISS": 0.09, "HSE06, relaxed": -0.11}, {"member": "cell 1, site 78 (InGa2)", "r²SCAN": 0.0, "HSE06": 0.24, "DD-PBE0": 0.63, "HISS": 0.19, "HSE06, relaxed": 0.29}, {"member": "cell 1, site 95 (Ga3)", "r²SCAN": -0.65, "HSE06": -0.43, "DD-PBE0": -0.02, "HISS": -0.27, "HSE06, relaxed": -0.39}, {"member": "cell 2, site 112 (Ga3)", "r²SCAN": -0.65, "HSE06": -0.4, "DD-PBE0": 0.01, "HISS": -0.26, "HSE06, relaxed": -0.37}, {"member": "cell 2, site 164 (Ga3)", "r²SCAN": -0.54, "HSE06": -0.19, "DD-PBE0": 0.28, "HISS": 0.23, "HSE06, relaxed": -0.16}, {"member": "cell 2, site 75 (InGa2)", "r²SCAN": 0.04, "HSE06": 0.34, "DD-PBE0": 0.78, "HISS": 0.62, "HSE06, relaxed": 0.38}, {"member": "cell 3, site 107 (Ga3)", "r²SCAN": -0.36, "HSE06": -0.07, "DD-PBE0": 0.36, "HISS": 0.16, "HSE06, relaxed": -0.05}, {"member": "cell 3, site 129 (InGa3)", "r²SCAN": -0.64, "HSE06": -0.36, "DD-PBE0": 0.06, "HISS": -0.22, "HSE06, relaxed": -0.33}, {"member": "cell 3, site 134 (InGaZn)", "note": "The bare vacancy is shallow in r²SCAN.", "r²SCAN": -0.71, "HSE06": -0.56, "DD-PBE0": -0.19, "HISS": -0.54, "HSE06, relaxed": -0.5}, {"member": "cell 4, site 108 (Ga2Zn)", "note": "Its defect led to a lower form of the cell.", "r²SCAN": -0.28, "HSE06": 0.1, "DD-PBE0": 0.59, "HISS": 0.61, "HSE06, relaxed": 0.12}, {"member": "cell 4, site 112 (Ga2Zn)", "r²SCAN": -0.26, "HSE06": -0.06, "DD-PBE0": 0.34, "HISS": 0.11, "HSE06, relaxed": -0.03}, {"member": "cell 4, site 149 (InGa2Zn)", "r²SCAN": -0.43, "HSE06": -0.15, "DD-PBE0": 0.27, "HISS": 0.05, "HSE06, relaxed": -0.1}, {"member": "cell 5, site 133 (Ga3Zn)", "r²SCAN": -0.55, "HSE06": -0.29, "DD-PBE0": 0.13, "HISS": -0.11, "HSE06, relaxed": -0.26}, {"member": "cell 5, site 136 (InGa2)", "r²SCAN": 0.04, "HSE06": 0.26, "DD-PBE0": 0.66, "HISS": 0.34, "HSE06, relaxed": 0.29}, {"member": "cell 5, site 85 (InGa2)", "r²SCAN": -1.07, "HSE06": -0.84, "DD-PBE0": -0.45, "HISS": -0.77, "HSE06, relaxed": -0.81}, {"member": "cell 6, site 145 (Ga3)", "r²SCAN": 0.03, "HSE06": 0.36, "DD-PBE0": 0.8, "HISS": 0.66, "HSE06, relaxed": 0.41}, {"member": "cell 7, site 161 (InGaZn2)", "r²SCAN": -0.6, "HSE06": -0.33, "DD-PBE0": 0.11, "HISS": -0.15, "HSE06, relaxed": -0.31}, {"member": "cell 7, site 170 (Ga2Zn)", "r²SCAN": 0.19, "HSE06": 0.42, "DD-PBE0": 0.83, "HISS": 0.56, "HSE06, relaxed": 0.44}, {"member": "cell 7, site 89 (Ga2)", "r²SCAN": -0.56, "HSE06": -0.3, "DD-PBE0": 0.13, "HISS": -0.07, "HSE06, relaxed": -0.28}, {"member": "cell 8, site 169 (InGa2Zn)", "r²SCAN": -0.51, "HSE06": -0.17, "DD-PBE0": 0.29, "HISS": 0.16, "HSE06, relaxed": -0.14}, {"member": "cell 8, site 73 (InGa2)", "r²SCAN": -1.03, "HSE06": -0.84, "DD-PBE0": -0.48, "HISS": -0.86, "HSE06, relaxed": -0.8}, {"member": "cell 8, site 91 (InGaZn)", "r²SCAN": 0.18, "HSE06": 0.5, "DD-PBE0": 0.95, "HISS": 0.84, "HSE06, relaxed": 0.53}], "agreement": {"margin": 0.05, "all methods": {"on_each_member's_sign": {"agree": 5, "disagree": 11, "too_close_to_tell": 6}, "on_each_pair's_order": {"agree": 185, "disagree": 10, "too_close_to_tell": 36}}, "HSE06 against r²SCAN": {"on_each_member's_sign": {"agree": 17, "disagree": 1, "too_close_to_tell": 4}, "on_each_pair's_order": {"agree": 202, "disagree": 0, "too_close_to_tell": 29}, "mean_difference": 0.267, "mean_absolute_difference_as_percent_of_the_mean_size": 60.3, "mean_absolute_difference_in_changes_between_members_as_percent_of_their_mean_size": 15.9}, "DD-PBE0 against r²SCAN": {"on_each_member's_sign": {"agree": 5, "disagree": 11, "too_close_to_tell": 6}, "on_each_pair's_order": {"agree": 197, "disagree": 0, "too_close_to_tell": 34}, "mean_difference": 0.689, "mean_absolute_difference_as_percent_of_the_mean_size": 155.5, "mean_absolute_difference_in_changes_between_members_as_percent_of_their_mean_size": 24.2}, "HISS against r²SCAN": {"on_each_member's_sign": {"agree": 11, "disagree": 6, "too_close_to_tell": 5}, "on_each_pair's_order": {"agree": 187, "disagree": 10, "too_close_to_tell": 34}, "mean_difference": 0.462, "mean_absolute_difference_as_percent_of_the_mean_size": 104.2, "mean_absolute_difference_in_changes_between_members_as_percent_of_their_mean_size": 52.4}, "HSE06, relaxed against r²SCAN": {"on_each_member's_sign": {"agree": 15, "disagree": 1, "too_close_to_tell": 6}, "on_each_pair's_order": {"agree": 200, "disagree": 0, "too_close_to_tell": 31}, "mean_difference": 0.3, "mean_absolute_difference_as_percent_of_the_mean_size": 67.8, "mean_absolute_difference_in_changes_between_members_as_percent_of_their_mean_size": 15.3}}}, {"quantity": "the energy of filling the same site's vacancy from H₂, from charge +2 to +1, for each H and with electrons at the conduction edge, in eV", "methods_and_checks": ["Plane-wave PAW DFT, in periodic amorphous cells of about 72 metal atoms that a learned potential quenched and r²SCAN relaxed. r²SCAN found the structures, and the hybrids are single points there. DD-PBE0 has 1/ε∞ of exact exchange, and HISS is a double range-separated hybrid. \"HSE06, relaxed\" is no single point, but has each structure converged again in HSE06. At each charge DFT relaxed starting structures about the site, and for a full shell that stayed there a learned potential proposed more. The lowest form at the site was taken, which needn't be the lowest in the cell. Where hops were searched, it then settled, step by step, into any lower minimum that it reaches with its electrons kept, either over less than 0.2 eV or, if that minimum is no hop away, by a way no higher than its lowest hop. Values are for the settled form unless they say otherwise. Only forms with the H on metal were searched, and a hydroxyl beside trapped electrons may lie lower. Further electrons count as the defect's if a metal within 4.2 Å of the H has a good share of them, so their trap may be a new bond beside it. Some starts at −1 moved metals or an O by 1 to 3 Å to make room for one, and how fast such a form arises is unknown. The learned potential followed up only the first round of those starts, and only where that gave a new or lower form. A formation energy has the Fermi level at the conduction edge, counts O from ½O₂ and H from ½H₂ at rest, and has Kumagai and Oba's correction for a charge's images. A level (q/q′) is the Fermi level at which those charges tie. Levels are counted from the same method's conduction edge in the perfect cell, with its atoms at rest, so a negative one is in the gap and a positive one in the band. A site that has no such form, as one that traps nothing, has no value. From each method's conduction edge, 29 levels lay on average 0.57 eV higher in r²SCAN than in the RPA with G₀W₀'s edge, and 0.40 higher in HSE06 (19 and 14% of G₀W₀'s gap). DD-PBE0's and HISS's differed from the RPA's by 2 and 5% of it (root mean squares), though their gaps are 17% wider. In a larger sample r²SCAN's offset from the RPA was about 60% greater in Ga₂O₃ than in In-rich films, and HSE06's 35% (from seven and eight levels), so both probably understate a fall in levels with Ga. Shallow forms may ionise in a larger cell, and are commonest in films with little Ga. We found no measured thermodynamic level or formation energy of this defect in an amorphous film, so those and their trends with composition are unchecked. In crystalline ZnO, r²SCAN makes H on an O site a shallow donor, as is observed. Five of hydrogen's harmonic wavenumbers in crystalline ZnO and In₂O₃ were 5.3% from measured ones in r²SCAN (root mean square, with the stretches' anharmonicity taken out), which just misses our bar of 5%. This defect's two were 8% low and 5% high. HSE06's gap of amorphous InGaZnO₄ is 21% under measured ones, and DD-PBE0's and HISS's are 8 to 9% over."], "members": [{"member": "cell 1, site 158 (InGa2)", "r²SCAN": -0.78, "HSE06": -0.99, "DD-PBE0": -1.51, "HISS": -1.52, "HSE06, relaxed": -1.03}, {"member": "cell 1, site 78 (InGa2)", "r²SCAN": -0.38, "HSE06": -0.59, "DD-PBE0": -1.1, "HISS": -1.14, "HSE06, relaxed": -0.63}, {"member": "cell 1, site 95 (Ga3)", "r²SCAN": -1.18, "HSE06": -1.39, "DD-PBE0": -1.88, "HISS": -1.93, "HSE06, relaxed": -1.44}, {"member": "cell 2, site 112 (Ga3)", "r²SCAN": -0.92, "HSE06": -1.09, "DD-PBE0": -1.6, "HISS": -1.58, "HSE06, relaxed": -1.13}, {"member": "cell 2, site 164 (Ga3)", "r²SCAN": -0.44, "HSE06": -0.51, "DD-PBE0": -0.99, "HISS": -0.86, "HSE06, relaxed": -0.52}, {"member": "cell 2, site 75 (InGa2)", "r²SCAN": -0.69, "HSE06": -0.88, "DD-PBE0": -1.4, "HISS": -1.42, "HSE06, relaxed": -0.91}, {"member": "cell 3, site 107 (Ga3)", "r²SCAN": -0.7, "HSE06": -0.85, "DD-PBE0": -1.38, "HISS": -1.39, "HSE06, relaxed": -0.86}, {"member": "cell 3, site 129 (InGa3)", "r²SCAN": -0.84, "HSE06": -0.97, "DD-PBE0": -1.5, "HISS": -1.55, "HSE06, relaxed": -1.0}, {"member": "cell 3, site 134 (InGaZn)", "r²SCAN": -0.07, "HSE06": -0.31, "DD-PBE0": -0.83, "HISS": -0.79, "HSE06, relaxed": -0.34}, {"member": "cell 4, site 108 (Ga2Zn)", "note": "Its defect led to a lower form of the cell.", "r²SCAN": -0.44, "HSE06": -0.66, "DD-PBE0": -1.17, "HISS": -1.12, "HSE06, relaxed": -0.69}, {"member": "cell 4, site 112 (Ga2Zn)", "r²SCAN": -0.52, "HSE06": -0.64, "DD-PBE0": -1.11, "HISS": -0.91, "HSE06, relaxed": -0.67}, {"member": "cell 4, site 149 (InGa2Zn)", "r²SCAN": -0.73, "HSE06": -0.89, "DD-PBE0": -1.39, "HISS": -1.27, "HSE06, relaxed": -0.9}, {"member": "cell 5, site 133 (Ga3Zn)", "r²SCAN": -0.33, "HSE06": -0.47, "DD-PBE0": -0.99, "HISS": -1.0, "HSE06, relaxed": -0.49}, {"member": "cell 5, site 136 (InGa2)", "r²SCAN": -0.63, "HSE06": -0.78, "DD-PBE0": -1.28, "HISS": -1.26, "HSE06, relaxed": -0.81}, {"member": "cell 5, site 85 (InGa2)", "r²SCAN": -0.24, "HSE06": -0.3, "DD-PBE0": -0.75, "HISS": -0.58, "HSE06, relaxed": -0.32}, {"member": "cell 6, site 145 (Ga3)", "r²SCAN": -1.49, "HSE06": -1.91, "DD-PBE0": -2.51, "HISS": -2.66, "HSE06, relaxed": -1.94}, {"member": "cell 7, site 161 (InGaZn2)", "r²SCAN": -0.45, "HSE06": -0.68, "DD-PBE0": -1.21, "HISS": -1.27, "HSE06, relaxed": -0.72}, {"member": "cell 7, site 170 (Ga2Zn)", "r²SCAN": -1.06, "HSE06": -1.16, "DD-PBE0": -1.63, "HISS": -1.47, "HSE06, relaxed": -1.18}, {"member": "cell 7, site 89 (Ga2)", "r²SCAN": -0.98, "HSE06": -1.13, "DD-PBE0": -1.62, "HISS": -1.55, "HSE06, relaxed": -1.14}, {"member": "cell 8, site 169 (InGa2Zn)", "r²SCAN": -0.86, "HSE06": -0.98, "DD-PBE0": -1.46, "HISS": -1.37, "HSE06, relaxed": -0.98}, {"member": "cell 8, site 73 (InGa2)", "r²SCAN": 0.05, "HSE06": -0.11, "DD-PBE0": -0.6, "HISS": -0.54, "HSE06, relaxed": -0.13}, {"member": "cell 8, site 91 (InGaZn)", "r²SCAN": -1.05, "HSE06": -1.21, "DD-PBE0": -1.68, "HISS": -1.59, "HSE06, relaxed": -1.23}], "agreement": {"margin": 0.05, "all methods": {"on_each_member's_sign": {"agree": 21, "disagree": 0, "too_close_to_tell": 1}, "on_each_pair's_order": {"agree": 191, "disagree": 11, "too_close_to_tell": 29}}, "HSE06 against r²SCAN": {"on_each_member's_sign": {"agree": 21, "disagree": 0, "too_close_to_tell": 1}, "on_each_pair's_order": {"agree": 211, "disagree": 1, "too_close_to_tell": 19}, "mean_difference": -0.171, "mean_absolute_difference_as_percent_of_the_mean_size": 25.4, "mean_absolute_difference_in_changes_between_members_as_percent_of_their_mean_size": 17.7}, "DD-PBE0 against r²SCAN": {"on_each_member's_sign": {"agree": 21, "disagree": 0, "too_close_to_tell": 1}, "on_each_pair's_order": {"agree": 210, "disagree": 4, "too_close_to_tell": 17}, "mean_difference": -0.675, "mean_absolute_difference_as_percent_of_the_mean_size": 100.2, "mean_absolute_difference_in_changes_between_members_as_percent_of_their_mean_size": 24.1}, "HISS against r²SCAN": {"on_each_member's_sign": {"agree": 21, "disagree": 0, "too_close_to_tell": 1}, "on_each_pair's_order": {"agree": 192, "disagree": 11, "too_close_to_tell": 28}, "mean_difference": -0.638, "mean_absolute_difference_as_percent_of_the_mean_size": 94.7, "mean_absolute_difference_in_changes_between_members_as_percent_of_their_mean_size": 45.1}, "HSE06, relaxed against r²SCAN": {"on_each_member's_sign": {"agree": 21, "disagree": 0, "too_close_to_tell": 1}, "on_each_pair's_order": {"agree": 209, "disagree": 1, "too_close_to_tell": 21}, "mean_difference": -0.197, "mean_absolute_difference_as_percent_of_the_mean_size": 29.2, "mean_absolute_difference_in_changes_between_members_as_percent_of_their_mean_size": 20.0}}}, {"quantity": "the barrier of the lowest hop found at charge +1 (from H on metal to a hydroxyl), in eV", "methods_and_checks": ["Plane-wave PAW DFT, in periodic amorphous cells of about 72 metal atoms that a learned potential quenched and r²SCAN relaxed. r²SCAN found the structures, and the hybrids are single points there. DD-PBE0 has 1/ε∞ of exact exchange, and HISS is a double range-separated hybrid. \"HSE06, relaxed\" is no single point, but has each structure converged again in HSE06. At each charge DFT relaxed starting structures about the site, and for a full shell that stayed there a learned potential proposed more. The lowest form at the site was taken, which needn't be the lowest in the cell. Where hops were searched, it then settled, step by step, into any lower minimum that it reaches with its electrons kept, either over less than 0.2 eV or, if that minimum is no hop away, by a way no higher than its lowest hop. Values are for the settled form unless they say otherwise. Only forms with the H on metal were searched, and a hydroxyl beside trapped electrons may lie lower. Further electrons count as the defect's if a metal within 4.2 Å of the H has a good share of them, so their trap may be a new bond beside it. Some starts at −1 moved metals or an O by 1 to 3 Å to make room for one, and how fast such a form arises is unknown. The learned potential followed up only the first round of those starts, and only where that gave a new or lower form. A hop moves an O or H by over 1.5 Å to another site, or changes what an H is bonded to. It keeps any trapped electrons at every minimum and saddle on its way, and in r²SCAN has a barrier back of at least 0.15 eV. Its barrier is r²SCAN's highest saddle over the start, with no zero-point energy or correction for images. Where it has several, those within 0.1 eV of that one were tested too, and some lower ones, as where its prefactor is large. Its rate adds the waiting time over any of them that lengthens the wait by a quarter or more in some method. An untested one may still be the slowest. A rate is along that one way, and counts no time in any minimum but the start. A hop's end may fall further. A single hop may be undone, so these aren't the activation energies of diffusion. A hop is a site's lowest of its sort in r²SCAN, even where the defect would sooner ionise. A site has no value where none of that sort was converged, and may have none where its search suggests a lower one, so those that have one needn't be typical. Nor has it one in a method in which the hop is shallow, with a filled level at its start or a counted saddle over the conduction edge or within 0.3 eV of it. Against the RPA at the same structures, 36 barriers of defects with H were on average 12% lower in r²SCAN, and 7 to 8% in HSE06 and DD-PBE0, while HISS's scattered by 12%. For 24 of bare vacancies, the root mean square difference was 5% in HSE06 and DD-PBE0, 10% in r²SCAN and 14% in HISS. Converged again in cells eight times as large, in r²SCAN at the lower cutoff, 61 barriers moved by 0.10 eV (root mean square; 12% of their mean), and most where the defect rearranges the film widely. Nine more had saddles whose filled level lay over r²SCAN's conduction edge or within 0.3 eV of it, and at least four of those ionised. Even with their electrons kept at the defect, the nine fell by 25% on average (17% in HSE06 at those structures), and two by over 75%. We found no measured barrier or rate that is known to be this defect's, so these values are unchecked. Models of films' anneals and transistors' drift that were built on like calculations have missed their tests against measurements."], "members": [{"member": "cell 1, site 158 (InGa2)", "r²SCAN": 1.44, "HSE06": 1.46, "DD-PBE0": 1.51, "HISS": 1.65, "HSE06, relaxed": 1.46}, {"member": "cell 1, site 78 (InGa2)", "r²SCAN": 1.42, "HSE06": 1.58, "DD-PBE0": 1.68, "HISS": 2.04, "HSE06, relaxed": 1.58}, {"member": "cell 1, site 95 (Ga3)", "r²SCAN": 1.29, "HSE06": 1.28, "DD-PBE0": 1.31, "HISS": 1.43, "HSE06, relaxed": 1.3}, {"member": "cell 2, site 112 (Ga3)", "r²SCAN": 1.59, "HSE06": 1.65, "DD-PBE0": 1.7, "HISS": 1.82, "HSE06, relaxed": 1.65}, {"member": "cell 2, site 164 (Ga3)", "r²SCAN": 1.26, "HSE06": 1.33, "DD-PBE0": 1.4, "HISS": 1.58, "HSE06, relaxed": 1.32}, {"member": "cell 2, site 75 (InGa2)", "r²SCAN": 1.19, "HSE06": 1.23, "DD-PBE0": 1.3, "HISS": 1.51, "HSE06, relaxed": 1.23}, {"member": "cell 3, site 107 (Ga3)", "r²SCAN": 1.18, "HSE06": 1.22, "DD-PBE0": 1.28, "HISS": 1.45, "HSE06, relaxed": 1.22}, {"member": "cell 3, site 129 (InGa3)", "r²SCAN": 1.17, "HSE06": 1.17, "DD-PBE0": 1.21, "HISS": 1.33, "HSE06, relaxed": 1.17}, {"member": "cell 3, site 134 (InGaZn)", "r²SCAN": 1.21, "HSE06": 1.25, "DD-PBE0": 1.27, "HISS": 1.32, "HSE06, relaxed": 1.25}, {"member": "cell 4, site 108 (Ga2Zn)", "note": "Its defect led to a lower form of the cell.", "r²SCAN": 1.27, "HSE06": 1.31, "DD-PBE0": 1.36, "HISS": 1.49, "HSE06, relaxed": 1.31}, {"member": "cell 4, site 112 (Ga2Zn)", "r²SCAN": 1.09, "HSE06": 1.15, "DD-PBE0": 1.21, "HISS": 1.31, "HSE06, relaxed": 1.15}, {"member": "cell 4, site 149 (InGa2Zn)", "r²SCAN": 1.35, "HSE06": 1.42, "DD-PBE0": 1.5, "HISS": 1.67, "HSE06, relaxed": 1.42}, {"member": "cell 5, site 133 (Ga3Zn)", "r²SCAN": 1.19, "HSE06": 1.26, "DD-PBE0": 1.34, "HISS": 1.53, "HSE06, relaxed": 1.27}, {"member": "cell 5, site 136 (InGa2)", "r²SCAN": 1.18, "HSE06": 1.22, "DD-PBE0": 1.27, "HISS": 1.45, "HSE06, relaxed": 1.22}, {"member": "cell 5, site 85 (InGa2)", "r²SCAN": 1.26, "HSE06": 1.29, "DD-PBE0": 1.34, "HISS": 1.44, "HSE06, relaxed": 1.29}, {"member": "cell 6, site 136 (InGaZn)", "r²SCAN": 1.48, "HSE06": 1.47, "DD-PBE0": 1.49, "HISS": 1.51, "HSE06, relaxed": 1.53}, {"member": "cell 6, site 145 (Ga3)", "r²SCAN": 1.22, "HSE06": 1.3, "DD-PBE0": 1.39, "HISS": 1.61, "HSE06, relaxed": 1.3}, {"member": "cell 7, site 161 (InGaZn2)", "r²SCAN": 1.37, "HSE06": 1.36, "DD-PBE0": 1.36, "HISS": 1.37, "HSE06, relaxed": 1.36}, {"member": "cell 7, site 170 (Ga2Zn)", "r²SCAN": 0.89, "HSE06": 0.94, "DD-PBE0": 1.0, "HISS": 1.15, "HSE06, relaxed": 0.94}, {"member": "cell 7, site 89 (Ga2)", "r²SCAN": 1.39, "HSE06": 1.41, "DD-PBE0": 1.47, "HISS": 1.6, "HSE06, relaxed": 1.4}, {"member": "cell 8, site 169 (InGa2Zn)", "r²SCAN": 1.35, "HSE06": 1.41, "DD-PBE0": 1.47, "HISS": 1.65, "HSE06, relaxed": 1.4}, {"member": "cell 8, site 91 (InGaZn)", "r²SCAN": 1.48, "HSE06": 1.52, "DD-PBE0": 1.58, "HISS": 1.74, "HSE06, relaxed": 1.52}], "agreement": {"margin": 0.05, "all methods": {"on_each_member's_sign": {"agree": 22, "disagree": 0}, "on_each_pair's_order": {"agree": 141, "disagree": 23, "too_close_to_tell": 67}}, "HSE06 against r²SCAN": {"on_each_member's_sign": {"agree": 22, "disagree": 0}, "on_each_pair's_order": {"agree": 172, "disagree": 2, "too_close_to_tell": 57}, "mean_difference": 0.0436, "mean_absolute_difference_as_percent_of_the_mean_size": 3.6, "mean_absolute_difference_in_changes_between_members_as_percent_of_their_mean_size": 23.1}, "DD-PBE0 against r²SCAN": {"on_each_member's_sign": {"agree": 22, "disagree": 0}, "on_each_pair's_order": {"agree": 162, "disagree": 3, "too_close_to_tell": 66}, "mean_difference": 0.0986, "mean_absolute_difference_as_percent_of_the_mean_size": 7.7, "mean_absolute_difference_in_changes_between_members_as_percent_of_their_mean_size": 37.3}, "HISS against r²SCAN": {"on_each_member's_sign": {"agree": 22, "disagree": 0}, "on_each_pair's_order": {"agree": 142, "disagree": 22, "too_close_to_tell": 67}, "mean_difference": 0.245, "mean_absolute_difference_as_percent_of_the_mean_size": 19.0, "mean_absolute_difference_in_changes_between_members_as_percent_of_their_mean_size": 79.4}, "HSE06, relaxed against r²SCAN": {"on_each_member's_sign": {"agree": 22, "disagree": 0}, "on_each_pair's_order": {"agree": 174, "disagree": 1, "too_close_to_tell": 56}, "mean_difference": 0.0464, "mean_absolute_difference_as_percent_of_the_mean_size": 3.7, "mean_absolute_difference_in_changes_between_members_as_percent_of_their_mean_size": 20.9}}}, {"quantity": "the barrier of the lowest hop found at charge +1 (H moves among the metals), in eV", "methods_and_checks": ["Plane-wave PAW DFT, in periodic amorphous cells of about 72 metal atoms that a learned potential quenched and r²SCAN relaxed. r²SCAN found the structures, and the hybrids are single points there. DD-PBE0 has 1/ε∞ of exact exchange, and HISS is a double range-separated hybrid. \"HSE06, relaxed\" is no single point, but has each structure converged again in HSE06. At each charge DFT relaxed starting structures about the site, and for a full shell that stayed there a learned potential proposed more. The lowest form at the site was taken, which needn't be the lowest in the cell. Where hops were searched, it then settled, step by step, into any lower minimum that it reaches with its electrons kept, either over less than 0.2 eV or, if that minimum is no hop away, by a way no higher than its lowest hop. Values are for the settled form unless they say otherwise. Only forms with the H on metal were searched, and a hydroxyl beside trapped electrons may lie lower. Further electrons count as the defect's if a metal within 4.2 Å of the H has a good share of them, so their trap may be a new bond beside it. Some starts at −1 moved metals or an O by 1 to 3 Å to make room for one, and how fast such a form arises is unknown. The learned potential followed up only the first round of those starts, and only where that gave a new or lower form. A hop moves an O or H by over 1.5 Å to another site, or changes what an H is bonded to. It keeps any trapped electrons at every minimum and saddle on its way, and in r²SCAN has a barrier back of at least 0.15 eV. Its barrier is r²SCAN's highest saddle over the start, with no zero-point energy or correction for images. Where it has several, those within 0.1 eV of that one were tested too, and some lower ones, as where its prefactor is large. Its rate adds the waiting time over any of them that lengthens the wait by a quarter or more in some method. An untested one may still be the slowest. A rate is along that one way, and counts no time in any minimum but the start. A hop's end may fall further. A single hop may be undone, so these aren't the activation energies of diffusion. A hop is a site's lowest of its sort in r²SCAN, even where the defect would sooner ionise. A site has no value where none of that sort was converged, and may have none where its search suggests a lower one, so those that have one needn't be typical. Nor has it one in a method in which the hop is shallow, with a filled level at its start or a counted saddle over the conduction edge or within 0.3 eV of it. Against the RPA at the same structures, 36 barriers of defects with H were on average 12% lower in r²SCAN, and 7 to 8% in HSE06 and DD-PBE0, while HISS's scattered by 12%. For 24 of bare vacancies, the root mean square difference was 5% in HSE06 and DD-PBE0, 10% in r²SCAN and 14% in HISS. Converged again in cells eight times as large, in r²SCAN at the lower cutoff, 61 barriers moved by 0.10 eV (root mean square; 12% of their mean), and most where the defect rearranges the film widely. Nine more had saddles whose filled level lay over r²SCAN's conduction edge or within 0.3 eV of it, and at least four of those ionised. Even with their electrons kept at the defect, the nine fell by 25% on average (17% in HSE06 at those structures), and two by over 75%. We found no measured barrier or rate that is known to be this defect's, so these values are unchecked. Models of films' anneals and transistors' drift that were built on like calculations have missed their tests against measurements."], "members": [{"member": "cell 1, site 158 (InGa2)", "r²SCAN": 1.56, "HSE06": 1.62, "DD-PBE0": 1.68, "HISS": 1.84, "HSE06, relaxed": 1.62}, {"member": "cell 1, site 78 (InGa2)", "r²SCAN": 1.44, "HSE06": 1.49, "DD-PBE0": 1.54, "HISS": 1.74}, {"member": "cell 1, site 95 (Ga3)", "r²SCAN": 2.06, "HSE06": 2.13, "DD-PBE0": 2.16, "HISS": 2.33, "HSE06, relaxed": 2.14}, {"member": "cell 2, site 112 (Ga3)", "r²SCAN": 1.97, "HSE06": 1.91, "DD-PBE0": 1.91, "HISS": 1.91, "HSE06, relaxed": 1.9}, {"member": "cell 2, site 164 (Ga3)", "r²SCAN": 1.18, "HSE06": 1.1, "DD-PBE0": 1.07, "HISS": 1.03, "HSE06, relaxed": 1.08}, {"member": "cell 2, site 75 (InGa2)", "r²SCAN": 2.08, "HSE06": 2.14, "DD-PBE0": 2.2, "HISS": 2.41, "HSE06, relaxed": 2.14}, {"member": "cell 3, site 134 (InGaZn)", "r²SCAN": 0.44, "HSE06": 0.44, "DD-PBE0": 0.44, "HISS": 0.45, "HSE06, relaxed": 0.43}, {"member": "cell 4, site 108 (Ga2Zn)", "note": "Its defect led to a lower form of the cell.", "r²SCAN": 2.91, "HSE06": 2.94, "DD-PBE0": 2.95, "HISS": 3.06, "HSE06, relaxed": 2.94}, {"member": "cell 4, site 112 (Ga2Zn)", "r²SCAN": 1.8, "HSE06": 1.91, "DD-PBE0": 2.0, "HISS": 2.17, "HSE06, relaxed": 1.91}, {"member": "cell 4, site 149 (InGa2Zn)", "r²SCAN": 2.73, "HSE06": 2.74, "DD-PBE0": 2.79, "HISS": 3.03, "HSE06, relaxed": 2.74}, {"member": "cell 5, site 133 (Ga3Zn)", "r²SCAN": 1.62, "HSE06": 1.61, "DD-PBE0": 1.66, "HISS": 1.81, "HSE06, relaxed": 1.61}, {"member": "cell 5, site 136 (InGa2)", "r²SCAN": 2.76, "HSE06": 2.75, "DD-PBE0": 2.76, "HISS": 2.88, "HSE06, relaxed": 2.75}, {"member": "cell 6, site 145 (Ga3)", "r²SCAN": 2.57, "HSE06": 2.74, "DD-PBE0": 2.8, "HISS": 2.98, "HSE06, relaxed": 2.74}, {"member": "cell 7, site 161 (InGaZn2)", "r²SCAN": 0.95, "HSE06": 0.9, "DD-PBE0": 0.86, "HISS": 0.75, "HSE06, relaxed": 0.91}, {"member": "cell 7, site 170 (Ga2Zn)", "r²SCAN": 2.45, "HSE06": 2.36, "DD-PBE0": 2.31, "HISS": 2.23, "HSE06, relaxed": 2.35}, {"member": "cell 8, site 169 (InGa2Zn)", "r²SCAN": 2.94, "HSE06": 2.93, "DD-PBE0": 2.96, "HISS": 3.1, "HSE06, relaxed": 2.92}, {"member": "cell 8, site 91 (InGaZn)", "r²SCAN": 1.84, "HSE06": 1.81, "DD-PBE0": 1.82, "HISS": 1.89, "HSE06, relaxed": 1.81}], "agreement": {"margin": 0.05, "all methods": {"on_each_member's_sign": {"agree": 17, "disagree": 0}, "on_each_pair's_order": {"agree": 123, "disagree": 4, "too_close_to_tell": 9}}, "HSE06 against r²SCAN": {"on_each_member's_sign": {"agree": 17, "disagree": 0}, "on_each_pair's_order": {"agree": 128, "disagree": 0, "too_close_to_tell": 8}, "mean_difference": 0.0129, "mean_absolute_difference_as_percent_of_the_mean_size": 2.7, "mean_absolute_difference_in_changes_between_members_as_percent_of_their_mean_size": 9.4}, "DD-PBE0 against r²SCAN": {"on_each_member's_sign": {"agree": 17, "disagree": 0}, "on_each_pair's_order": {"agree": 128, "disagree": 1, "too_close_to_tell": 7}, "mean_difference": 0.0359, "mean_absolute_difference_as_percent_of_the_mean_size": 4.4, "mean_absolute_difference_in_changes_between_members_as_percent_of_their_mean_size": 14.4}, "HISS against r²SCAN": {"on_each_member's_sign": {"agree": 17, "disagree": 0}, "on_each_pair's_order": {"agree": 123, "disagree": 4, "too_close_to_tell": 9}, "mean_difference": 0.136, "mean_absolute_difference_as_percent_of_the_mean_size": 10.7, "mean_absolute_difference_in_changes_between_members_as_percent_of_their_mean_size": 27.9}, "HSE06, relaxed against r²SCAN": {"on_each_member's_sign": {"agree": 16, "disagree": 0}, "on_each_pair's_order": {"agree": 112, "disagree": 0, "too_close_to_tell": 8}, "mean_difference": 0.00813, "mean_absolute_difference_as_percent_of_the_mean_size": 2.9, "mean_absolute_difference_in_changes_between_members_as_percent_of_their_mean_size": 10.1}}}, {"quantity": "the barrier of the lowest hop found at charge +1 (the O about the H rearrange), in eV", "methods_and_checks": ["Plane-wave PAW DFT, in periodic amorphous cells of about 72 metal atoms that a learned potential quenched and r²SCAN relaxed. r²SCAN found the structures, and the hybrids are single points there. DD-PBE0 has 1/ε∞ of exact exchange, and HISS is a double range-separated hybrid. \"HSE06, relaxed\" is no single point, but has each structure converged again in HSE06. At each charge DFT relaxed starting structures about the site, and for a full shell that stayed there a learned potential proposed more. The lowest form at the site was taken, which needn't be the lowest in the cell. Where hops were searched, it then settled, step by step, into any lower minimum that it reaches with its electrons kept, either over less than 0.2 eV or, if that minimum is no hop away, by a way no higher than its lowest hop. Values are for the settled form unless they say otherwise. Only forms with the H on metal were searched, and a hydroxyl beside trapped electrons may lie lower. Further electrons count as the defect's if a metal within 4.2 Å of the H has a good share of them, so their trap may be a new bond beside it. Some starts at −1 moved metals or an O by 1 to 3 Å to make room for one, and how fast such a form arises is unknown. The learned potential followed up only the first round of those starts, and only where that gave a new or lower form. A hop moves an O or H by over 1.5 Å to another site, or changes what an H is bonded to. It keeps any trapped electrons at every minimum and saddle on its way, and in r²SCAN has a barrier back of at least 0.15 eV. Its barrier is r²SCAN's highest saddle over the start, with no zero-point energy or correction for images. Where it has several, those within 0.1 eV of that one were tested too, and some lower ones, as where its prefactor is large. Its rate adds the waiting time over any of them that lengthens the wait by a quarter or more in some method. An untested one may still be the slowest. A rate is along that one way, and counts no time in any minimum but the start. A hop's end may fall further. A single hop may be undone, so these aren't the activation energies of diffusion. A hop is a site's lowest of its sort in r²SCAN, even where the defect would sooner ionise. A site has no value where none of that sort was converged, and may have none where its search suggests a lower one, so those that have one needn't be typical. Nor has it one in a method in which the hop is shallow, with a filled level at its start or a counted saddle over the conduction edge or within 0.3 eV of it. Against the RPA at the same structures, 36 barriers of defects with H were on average 12% lower in r²SCAN, and 7 to 8% in HSE06 and DD-PBE0, while HISS's scattered by 12%. For 24 of bare vacancies, the root mean square difference was 5% in HSE06 and DD-PBE0, 10% in r²SCAN and 14% in HISS. Converged again in cells eight times as large, in r²SCAN at the lower cutoff, 61 barriers moved by 0.10 eV (root mean square; 12% of their mean), and most where the defect rearranges the film widely. Nine more had saddles whose filled level lay over r²SCAN's conduction edge or within 0.3 eV of it, and at least four of those ionised. Even with their electrons kept at the defect, the nine fell by 25% on average (17% in HSE06 at those structures), and two by over 75%. We found no measured barrier or rate that is known to be this defect's, so these values are unchecked. Models of films' anneals and transistors' drift that were built on like calculations have missed their tests against measurements."], "members": [{"member": "cell 6, site 131 (Ga3)", "note": "Its defect led to a lower form of the cell.", "r²SCAN": 0.49, "HSE06": 0.49, "DD-PBE0": 0.5, "HISS": 0.49, "HSE06, relaxed": 0.51}, {"member": "cell 6, site 136 (InGaZn)", "r²SCAN": 0.35, "HSE06": 0.35, "DD-PBE0": 0.35, "HISS": 0.4, "HSE06, relaxed": 0.4}], "agreement": {"margin": 0.05, "all methods": {"on_each_member's_sign": {"agree": 2, "disagree": 0}, "on_each_pair's_order": {"agree": 1, "disagree": 0}}, "HSE06 against r²SCAN": {"on_each_member's_sign": {"agree": 2, "disagree": 0}, "on_each_pair's_order": {"agree": 1, "disagree": 0}, "mean_difference": 0.0, "mean_absolute_difference_as_percent_of_the_mean_size": 0.0, "mean_absolute_difference_in_changes_between_members_as_percent_of_their_mean_size": 0.0}, "DD-PBE0 against r²SCAN": {"on_each_member's_sign": {"agree": 2, "disagree": 0}, "on_each_pair's_order": {"agree": 1, "disagree": 0}, "mean_difference": 0.005, "mean_absolute_difference_as_percent_of_the_mean_size": 1.2, "mean_absolute_difference_in_changes_between_members_as_percent_of_their_mean_size": 7.1}, "HISS against r²SCAN": {"on_each_member's_sign": {"agree": 2, "disagree": 0}, "on_each_pair's_order": {"agree": 1, "disagree": 0}, "mean_difference": 0.025, "mean_absolute_difference_as_percent_of_the_mean_size": 6.0, "mean_absolute_difference_in_changes_between_members_as_percent_of_their_mean_size": 35.7}, "HSE06, relaxed against r²SCAN": {"on_each_member's_sign": {"agree": 2, "disagree": 0}, "on_each_pair's_order": {"agree": 1, "disagree": 0}, "mean_difference": 0.035, "mean_absolute_difference_as_percent_of_the_mean_size": 8.3, "mean_absolute_difference_in_changes_between_members_as_percent_of_their_mean_size": 21.4}}}]}